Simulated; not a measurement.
{"formula": "Fe3Al2Si3", "space_group": "P-1", "property": "vacancy", "of": {"defect": "Al vacancy", "charge": 0}, "method": {"name": "r²SCAN supercell, relaxed in a fixed cell", "program": "dft", "known_error": "In 25 pure metals the vacancy's energy was 0.3 eV from the measured one on average and up to 1.1 eV off, and five vacancies other than O's in compounds with a gap were 0.2 to 1.1 eV too low; no alloy or metallic compound was checked, and of magnetic compounds only two oxides, whose O vacancies were 0.3 and 0.9 eV too high."}, "notes": ["Only the neutral defect was calculated, though in a crystal with a gap a charged one may cost less.", "An element's sites are numbered in the order in which the structure lists them.", "The remaining notes are on the crystal's structure and ground state.", "In an intermetallic compound, boride, carbide or silicide of a transition metal, the gap in r²SCAN can be too wide as well as too narrow."], "values": {"formation_energy_with_its_atom_put_in_its_element_eV": null, "element_as": null, "change_of_net_moment_muB": null}, "structure": {"cell": {"a": 4.561, "b": 6.27, "c": 7.392, "alpha": 101.85, "beta": 106.78, "gamma": 100.58}, "sites": [["Fe", "2i", 0.0393, 0.2914, 0.4143], ["Fe", "2i", 0.1345, 0.3181, 0.0569], ["Fe", "2i", 0.3645, 0.028, 0.2328], ["Al", "2i", 0.0503, 0.6443, 0.272], ["Al", "2i", 0.4135, 0.6749, 0.0512], ["Si", "2i", 0.1802, 0.9771, 0.8876], ["Si", "2i", 0.2752, 0.0411, 0.5322], ["Si", "2i", 0.4582, 0.587, 0.6521]], "relaxed_in": "r²SCAN", "starting_structure": "a measured one from the Crystallography Open Database"}, "ground_state": {"method": "r²SCAN", "program": "dft", "energy_above_hull_meV_per_atom": 0, "magnetic_order": "none"}, "notes_on_the_results": {"notes": ["Its energy isn't settled. It changes the moments of atoms over 5.1 Å away by up to 0.4 μB, so either its own holes or electrons have settled far from it, or the whole supercell has turned magnetic. In a supercell of 96 atoms that repeats every 10.1 Å, the calculation gave 2.21 eV for the vacancy on Al1, against fcc Al (space group Fm-3m). That is after 0.12 eV was taken off, by an estimate, for electrons or holes that crowd the bands. The cell's net moment changed by 1.95 μB. A lone vacancy's energy in this crystal may be very different, so nothing here counts as a value. A learned potential (PET-OMat) gave DFT its first guess."]}, "run_times": {"this_property": ["The learned potential PET-OMat, relaxations of a supercell with a vacancy (95 atoms, 2 defect positions): 43 s on 16 vCPUs (AMD EPYC).", "r²SCAN relaxation in a fixed cell, 7 runs (12 k-points): from 6.7 min (95 atoms, 6 steps) to 58 min (95 atoms, spin-polarised, 8 steps) on 16 vCPUs (AMD EPYC), summing to 2.9 h.", "r²SCAN single point, with its SCF unconverged, 3 runs (95 atoms, 12 k-points, spin-polarised): 16 to 29 min each on 16 vCPUs (AMD EPYC), summing to 62 min.", "r²SCAN single point, 3 runs (95 atoms, 12 k-points, spin-polarised): 17 to 25 min each on 32 vCPUs (AMD EPYC), summing to 58 min.", "r²SCAN single point (16 atoms, 72 k-points): 21 s on 4 vCPUs (Intel Xeon).", "r²SCAN single point, 9 runs: from 31 s (16 atoms, 288 k-points) to 92 min (95 atoms, 48 k-points, spin-polarised) on 16 vCPUs (AMD EPYC), summing to 4.5 h.", "Together these used 166 vCPU-hours.", "Its runs, timed or not, include those on the perfect crystal, but not any shared ones behind its element's energy."]}}